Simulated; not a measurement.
{"formula": "NiGa2S4", "space_group": "C2", "property": "Bader charges", "method": {"name": "r²SCAN, with Bader's analysis of the density", "program": "our DFT code", "known_error": "In our tests on over 100 crystals, our DFT code's and VASP's mean charges of an element differed by 0.01 e in the median, and by about 0.3 e at most, in perchlorates, where our DFT code's match a calculation with all the electrons."}, "notes": ["A Bader charge is not an oxidation state: in a salt it's usually smaller, and in an alloy it also counts how the atoms share the space.", "Our own script averages the atoms' charges, and gives any maximum of the density on a bond between two like atoms of a non-metal or metalloid to those atoms.", "The remaining notes are on the crystal's structure and ground state.", "r²SCAN can choose the wrong magnetic order, or give one to a crystal that really has none."], "caution": "The crystal's structure or ground state is in some doubt; see the notes after the results.", "values": {"mean_charges_e": {"Ni": 0.82, "Ga": 1.31, "S": -0.86}, "mean_basin_volumes_Å3": {"Ni": 13.0, "Ga": 12.4, "S": 26.4}}, "structure": {"cell": {"a": 11.827, "b": 5.045, "c": 5.239, "beta": 113.4}, "sites": [["Ni", "2a", 0, 0, 0], ["Ga", "4c", 0.2489, 0.4713, 0.2468], ["S", "4c", 0.1201, 0.7163, 0.8762], ["S", "4c", 0.1236, 0.2187, 0.3873]], "relaxed_in": "r²SCAN", "starting_structure": "a calculated one from the Alexandria database"}, "ground_state": {"method": "r²SCAN", "program": "our DFT code", "energy_above_hull_meV_per_atom": 54, "magnetic_order": "antiferromagnetic"}, "notes_on_the_results": {"notes": ["The remaining notes are on the crystal's structure and ground state.", "The crystal's relaxation began in space group I-42m with 7 atoms in the primitive cell, and didn't keep that symmetry.", "The crystal lies 54 meV per atom above another structure of this formula, one from the Materials Project in space group P-3m1.", "Without a U, the gap in r²SCAN of a compound with moments on an open d shell can be several times too narrow."]}, "run_times": {"this_property": ["Our DFT code, r²SCAN single point with Bader charges (14 atoms, 144 k-points, spin-polarised): 34 s on 16 vCPUs (AMD EPYC)."]}}